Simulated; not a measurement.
{"formula": "Co5InAl4", "space_group": "P4/mmm", "property": "relaxed structure and formation energy", "method": {"name": "r²SCAN", "program": "dft", "known_error": "On magnetic metals in our tests, it missed measured formation enthalpies by 0.08 eV per atom and volumes by 2% on average. Its competing phases and elements may have used any of our builds. Put on one zero, their energies agreed within 0.13 meV per atom in nine of ten, but about one magnetic run in fifty ended in another state."}, "notes": ["A learned potential took the relaxation's first steps, and DFT finished it. No distortion of lower symmetry was looked for, except any that an order of spins or orbitals brings, so the crystal may be unstable against one.", "The hull is built from a list of measured and predicted phases of these elements, in the same method. Most of those were relaxed by a learned potential and then loosely by DFT, which in a few left the potential's cell as it was.", "In our tests the cohesive energies of 22 transition metals missed by 0.4 eV per atom on average, and a compound carries its elements' errors in proportion.", "The states at the Fermi level are averaged over about 0.1 eV.", "A label such as Co1 counts that element's sites, in the structure's order.", "Our list of phases has no other structure of this formula, so none was compared.", "r²SCAN puts the magnetic metals Cr, Fe and Co too low in energy beside many of their compounds, so one that has been made can seem unstable, most of all where that element is among its competing phases. In our tests, the formation energies of CoSb, Co₂P, Zr₂Co, HfCo₂, FeGe, FeSi and Cr₃Si lay about 0.1 to 0.2 eV per atom above measured ones, but those of Pt's alloys with Cr or Fe (CrPt₃, FePt, FePt₃ and Fe₃Pt) lay about as far below.", "r²SCAN can give a metal moments that are too large, or that the real one lacks, and can choose the wrong order."], "caution": "Some of these results are doubtful; see the notes after them.", "structure": {"cell": {"a": 2.877, "c": 14.66}, "sites": [["Co", "1a", 0, 0, 0], ["Co", "2g", 0, 0, 0.19], ["Co", "2g", 0, 0, 0.38], ["In", "1d", 0.5, 0.5, 0.5], ["Al", "2h", 0.5, 0.5, 0.0955], ["Al", "2h", 0.5, 0.5, 0.2869]], "relaxed_in": "r²SCAN", "before_relaxation": {"source": "a calculated one from the Alexandria database", "space_group": "P4/mmm", "cell": {"a": 2.868, "c": 15.003}, "sites": [["Co", "1a", 0, 0, 0], ["Co", "2g", 0, 0, 0.1891], ["Co", "2g", 0, 0, 0.378], ["In", "1d", 0.5, 0.5, 0.5], ["Al", "2h", 0.5, 0.5, 0.0951], ["Al", "2h", 0.5, 0.5, 0.2862]]}}, "values": {"formation_energy_eV_per_atom": -0.367, "energy_above_hull_meV_per_atom": 65, "cohesive_energy_eV_per_atom": 4.41, "band_gap_eV": 0.0, "states_at_fermi_level_per_eV_per_atom": 0.25, "unenhanced_sommerfeld_coefficient_mJ_per_K2_per_mol_of_atoms": 0.6, "density_g_per_cm3": 7.08, "volume_Å3_per_atom": 12.14, "magnetic_order": "antiferromagnetic", "kind_of_order_is_decided_in_this_method": true, "net_moment_μB_per_formula_unit": 0.0, "dimensions_of_bonding": 3, "is_polar": false, "nearest_neighbours_Å": {"Co–Al": 2.45, "Co–In": 2.69}, "neighbours": {"Co1": "8 Al at 2.47 Å and 6 Co (2 at 2.79 and 4 at 2.88 Å)", "Co2": "8 Al (4 at 2.46 and 4 at 2.48 Å) and 6 Co (2 at 2.79 and 4 at 2.88 Å)", "Co3": "4 Al at 2.45 Å, 4 In at 2.69 Å and 5 Co (1 at 2.79 and 4 at 2.88 Å)", "In": "8 Co at 2.69 Å and 4 In at 2.88 Å", "Al1": "8 Co (4 at 2.46 and 4 at 2.47 Å) and 6 Al (1 at 2.80, 1 at 2.81 and 4 at 2.88 Å)", "Al2": "8 Co (4 at 2.45 and 4 at 2.48 Å) and 5 Al (1 at 2.81 and 4 at 2.88 Å)"}, "shortest_distances_of_other_pairs_Å": {"In–Al": 3.12}, "lowest_mixture_of_other_formulas": [{"formula": "CoAl", "space_group": "Pm-3m", "share_of_atoms": 0.8, "formation_energy_eV_per_atom": -0.537, "structure_is_from": "the Materials Project"}, {"formula": "CoIn3", "space_group": "P4_2/mnm", "share_of_atoms": 0.133, "formation_energy_eV_per_atom": -0.011, "structure_is_from": "the Materials Project"}, {"formula": "Co", "share_of_atoms": 0.067}], "energy_above_that_mixture_meV_per_atom": 65}, "notes_on_the_results": {"notes": ["The formation energy is relative to ferromagnetic fcc Co (lower in r²SCAN than its usual form), tetragonal In and fcc Al.", "In its magnetic order, a distortion strains the crystal by up to 1.2%, which is averaged out in the structure that is given.", "Its electrons could fill whole bands, but these overlap the next by at least 1.11 eV."]}, "run_times": {"relaxation_and_ground_state": ["The learned potential PET-OMat, first guess at the structure, which DFT may not use (10 atoms): 12 s on 4 vCPUs (AMD EPYC).", "r²SCAN single point, 13 runs (10 atoms): from 10 s (392 k-points, light settings) to 66 s (392 k-points, spin-polarised, light settings) on 4 vCPUs (AMD EPYC), summing to 6.2 min.", "r²SCAN single point, 24 runs (spin-polarised): from 6 s (20 atoms, 196 k-points, light settings) to 26 s (20 atoms, 432 k-points) on 16 vCPUs (AMD EPYC), summing to 5.6 min.", "r²SCAN relaxation, 8 runs (spin-polarised): from 12 s (10 atoms, 324 k-points, 6 steps) to 46 s (20 atoms, 432 k-points, 4 steps) on 16 vCPUs (AMD EPYC), summing to 3.4 min.", "r²SCAN single point with band energies (20 atoms, 432 k-points, bands at 188 k-points, spin-polarised): 41 s on 16 vCPUs (AMD EPYC).", "Together these used 3.0 vCPU-hours."]}}